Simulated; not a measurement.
{"formula": "Rb4GeWSe6", "space_group": "P1", "property": "relaxed structure and formation energy", "method": {"name": "r²SCAN+rVV10", "program": "dft"}, "notes": ["DFT took every step of the relaxation. No distortion of lower symmetry was looked for, except any that an order of spins or orbitals brings, so the crystal may be unstable against one.", "The values with spin–orbit coupling rest on a further run, with no atom moved. All the others leave it out.", "The hull is built from a list of measured and predicted phases of these elements, in the same method. Most of those were relaxed by a learned potential and then loosely by DFT, which in a few left the potential's cell as it was.", "In our tests the cohesive energies of 22 transition metals missed by 0.4 eV per atom on average, and a compound carries its elements' errors in proportion.", "A label such as Rb1 counts that element's sites, in the structure's order.", "Our list of phases has no other structure of this formula, so none was compared.", "The gap in r²SCAN+rVV10 is typically 20 to 30% too narrow, by our tests."], "structure": {"cell": {"a": 7.004, "b": 7.443, "c": 9.235, "alpha": 71.07, "beta": 70.51, "gamma": 66.81}, "sites": [["Rb", "1a", 0, 0, 0], ["Rb", "1a", 0.1954, 0.3645, 0.2709], ["Rb", "1a", 0.4221, 0.7223, 0.4717], ["Rb", "1a", 0.7371, 0.6599, 0.8295], ["Ge", "1a", 0.4534, 0.2395, 0.8426], ["W", "1a", 0.7305, 0.1214, 0.4473], ["Se", "1a", 0.2512, 0.5679, 0.8776], ["Se", "1a", 0.3882, 0.1442, 0.6197], ["Se", "1a", 0.4689, -0.0106, 0.0758], ["Se", "1a", 0.7134, 0.3735, 0.2191], ["Se", "1a", 0.8177, 0.2071, 0.6384], ["Se", "1a", 0.9223, 0.7948, 0.4142]], "relaxed_in": "r²SCAN+rVV10", "before_relaxation": {"source": "a calculated one from the Open Quantum Materials Database", "space_group": "P1", "cell": {"a": 7.174, "b": 7.882, "c": 9.6, "alpha": 70.22, "beta": 68.93, "gamma": 64.15}, "sites": [["Rb", "1a", 0, 0, 0], ["Rb", "1a", 0.1891, 0.3749, 0.2523], ["Rb", "1a", 0.4032, 0.7456, 0.4628], ["Rb", "1a", 0.7443, 0.6769, 0.8252], ["Ge", "1a", 0.4576, 0.2526, 0.8274], ["W", "1a", 0.7207, 0.1293, 0.4378], ["Se", "1a", 0.2715, 0.5788, 0.8643], ["Se", "1a", 0.3764, 0.1739, 0.6093], ["Se", "1a", 0.4677, 0.0075, 0.0583], ["Se", "1a", 0.7078, 0.3734, 0.2142], ["Se", "1a", 0.8294, 0.1935, 0.6156], ["Se", "1a", 0.9032, 0.8081, 0.4058]]}}, "values": {"formation_energy_eV_per_atom": -0.971, "energy_above_hull_meV_per_atom": 76, "cohesive_energy_eV_per_atom": 3.64, "band_gap_eV": 1.15, "gap_is_direct": false, "least_direct_gap_eV": 1.25, "density_g_per_cm3": 4.38, "volume_Å3_per_atom": 33.89, "magnetic_order": "none", "formation_energy_with_spin_orbit_eV_per_atom": -0.967, "band_gap_with_spin_orbit_eV": 1.11, "least_direct_gap_with_spin_orbit_eV": 1.2, "dimensions_of_bonding": 3, "is_polar": true, "nearest_neighbours_Å": {"W–Se": 2.32, "Ge–Se": 2.35, "Rb–Se": 3.36}, "neighbours": {"Rb1": "7 Se at 3.36 to 3.79 Å", "Rb2": "7 Se at 3.39 to 3.71 Å", "Rb3": "8 Se at 3.48 to 4.15 Å and 1 Ge at 4.07 Å [1 more Se at 4.53 Å]", "Rb4": "8 Se at 3.44 to 4.06 Å, 1 Ge at 4.00 Å and 1 W at 4.05 Å", "Ge": "4 Se at 2.35 to 2.60 Å [GeSe₄, with angles of 78, 114 and 115°]", "W": "4 Se at 2.32 to 2.38 Å [WSe₄, with angles of 88, 112, 114 and 117°]", "Se1 and Se3": "1 Ge at 2.35 to 2.36 Å and 5 Rb at 3.36 to 3.59 Å", "Se2 and Se5": "1 W at 2.37 to 2.38 Å, 1 Ge at 2.59 to 2.60 Å (W–Se–Ge 97°) and 5 Rb at 3.55 to 4.15 Å", "Se4 and Se6": "1 W at 2.32 to 2.33 Å and 5 Rb at 3.45 to 3.60 Å"}, "shortest_distances_of_other_pairs_Å": {"Ge–W": 3.72, "Rb–Ge": 3.88, "Rb–W": 3.96}, "lowest_mixture_of_other_formulas": [{"formula": "Rb4GeSe4", "space_group": "P-43n", "share_of_atoms": 0.75, "formation_energy_eV_per_atom": -1.191, "structure_is_by_analogy": true}, {"formula": "WSe2", "space_group": "P6_3/mmc", "share_of_atoms": 0.25, "formation_energy_eV_per_atom": -0.614, "structure_is_from": "the Materials Project"}], "energy_above_that_mixture_meV_per_atom": 76}, "notes_on_the_results": {"notes": ["Through its 4 Se, Ge shares an edge with 1 W. Through its 4 Se, W shares an edge with 1 Ge. That count leaves out Rb.", "The formation energy is relative to bcc Rb, diamond Ge, bcc W and trigonal Se.", "No moments survive from a start with parallel spins.", "The band gap is indirect, from the zone-boundary point k = (0, 0.5, 0.5) to a point near k = (0.31, 0.06, 0.23). The least direct gap lies at a point near k = (0.33, 0, −0.25). Here k is in the reciprocal axes of the conventional cell."], "on_the_method": {"known_error": "On compounds with a large volume per atom in our tests, it missed measured formation enthalpies by 0.06 eV per atom and volumes by 1.7% on average. Its competing phases and elements may have used any of our builds. Put on one zero, their energies agreed within 0.13 meV per atom in nine of ten, but about one magnetic run in fifty ended in another state."}}, "run_times": {"relaxation_and_ground_state": ["The learned potential PET-MAD, first guess at the structure, which DFT may not use (12 atoms): 16 s on 4 vCPUs (AMD EPYC).", "r²SCAN+rVV10 single point, 4 runs (12 atoms): from 18 s (112 k-points) to 27 s (36 k-points, spin-polarised) on 16 vCPUs (Intel Xeon), summing to 86 s.", "r²SCAN+rVV10 single point (12 atoms, 18 k-points): 25 s on 4 vCPUs (Intel Xeon).", "r²SCAN+rVV10 relaxation, 4 runs (12 atoms): from 6 s (18 k-points, 2 steps) to 55 s (36 k-points, 12 steps) on 16 vCPUs (Intel Xeon), summing to 94 s.", "r²SCAN+rVV10 single point with band energies, 3 runs (12 atoms, 36 k-points): from 13 s (bands at 15 k-points) to 30 s (bands at 99 k-points) on 16 vCPUs (Intel Xeon), summing to 67 s.", "r²SCAN+rVV10+SOC single point with band energies (12 atoms, 18 k-points, bands at 14 k-points): 23 s on 16 vCPUs (Intel Xeon).", "Together these used 75 vCPU-minutes."]}}